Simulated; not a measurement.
{"formula": "Nb4Mn2Si5", "space_group": "Ibam", "property": "relaxed structure and formation energy", "method": {"name": "r²SCAN", "program": "dft", "known_error": "On magnetic metals in our tests, it missed measured formation enthalpies by 0.08 eV per atom and volumes by 2% on average. Its competing phases and elements may have used any of our builds. Put on one zero, their energies agreed within 0.13 meV per atom in nine of ten, but about one magnetic run in fifty ended in another state."}, "notes": ["A learned potential took the relaxation's first steps, and DFT finished it. No distortion of lower symmetry was looked for, except any that an order of spins or orbitals brings, so the crystal may be unstable against one.", "The hull is built from a list of measured and predicted phases of these elements, in the same method. Most of those were relaxed by a learned potential and then loosely by DFT, which in a few left the potential's cell as it was.", "In our tests the cohesive energies of 22 transition metals missed by 0.4 eV per atom on average, and a compound carries its elements' errors in proportion.", "The states at the Fermi level are averaged over about 0.1 eV.", "A label such as Nb1 counts that element's sites, in the structure's order.", "The formation energy is relative to bcc Nb, antiferromagnetic δ-Mn (lower in r²SCAN than its usual form) and diamond Si.", "Our list of phases has no other structure of this formula, so none was compared.", "r²SCAN can give a metal moments that are too large, or that the real one lacks, and can choose the wrong order."], "structure": {"cell": {"a": 7.91, "b": 16.14, "c": 4.986}, "sites": [["Nb", "8j", 0.1128, 0.1417, 0], ["Nb", "8j", 0.2438, 0.4368, 0], ["Mn", "8g", 0, 0.3062, 0.25], ["Si", "4a", 0, 0, 0.25], ["Si", "8j", 0.0814, 0.5704, 0], ["Si", "8j", 0.2045, 0.782, 0]], "relaxed_in": "r²SCAN", "before_relaxation": {"source": "a calculated one from the Alexandria database", "space_group": "Ibam", "cell": {"a": 7.916, "b": 16.13, "c": 4.999}, "sites": [["Nb", "8j", 0.1116, 0.1424, 0], ["Nb", "8j", 0.2436, 0.4366, 0], ["Mn", "8g", 0, 0.3059, 0.25], ["Si", "4a", 0, 0, 0.25], ["Si", "8j", 0.0815, 0.5718, 0], ["Si", "8j", 0.2055, 0.7808, 0]]}}, "values": {"formation_energy_eV_per_atom": -0.574, "energy_above_hull_meV_per_atom": 23, "cohesive_energy_eV_per_atom": 5.62, "band_gap_eV": 0.0, "states_at_fermi_level_per_eV_per_atom": 0.41, "unenhanced_sommerfeld_coefficient_mJ_per_K2_per_mol_of_atoms": 0.97, "density_g_per_cm3": 6.49, "volume_Å3_per_atom": 14.47, "magnetic_order": "antiferromagnetic", "kind_of_order_is_decided_in_this_method": true, "net_moment_μB_per_formula_unit": 0.0, "dimensions_of_bonding": 3, "is_polar": false, "nearest_neighbours_Å": {"Mn–Si": 2.44, "Si–Si": 2.49, "Nb–Si": 2.51}, "neighbours": {"Nb1": "7 Si at 2.68 to 2.87 Å, 5 Nb (2 at 3.02, 2 at 3.07 and 1 at 3.18 Å) and 2 Mn at 3.07 Å", "Nb2": "7 Si at 2.51 to 2.81 Å, 5 Nb (2 at 3.02, 1 at 3.18 and 2 at 3.22 Å) and 2 Mn at 3.12 Å", "Mn": "6 Si (2 at 2.44, 2 at 2.49 and 2 at 2.68 Å), 2 Mn at 2.49 Å and 4 Nb (2 at 3.07 and 2 at 3.12 Å)", "Si1": "2 Si at 2.49 Å and 8 Nb (4 at 2.59 and 4 at 2.75 Å)", "Si2": "2 Mn at 2.44 Å, 5 Nb at 2.51 to 2.81 Å and 3 Si (1 at 2.61 and 2 at 2.81 Å)", "Si3": "4 Mn (2 at 2.49 and 2 at 2.68 Å), 5 Nb at 2.53 to 2.87 Å and 2 Si at 2.79 Å"}, "lowest_mixture_of_other_formulas": [{"formula": "NbMnSi", "space_group": "Pnma", "share_of_atoms": 0.545, "formation_energy_eV_per_atom": -0.61, "structure_is_by_analogy": true}, {"formula": "NbSi2", "space_group": "P6_422", "share_of_atoms": 0.351, "formation_energy_eV_per_atom": -0.535, "structure_is_from": "the Materials Project"}, {"formula": "Nb5Si3", "space_group": "I4/mcm", "share_of_atoms": 0.104, "formation_energy_eV_per_atom": -0.738, "structure_is_from": "the Materials Project"}], "energy_above_that_mixture_meV_per_atom": 23}, "notes_on_the_results": {"notes": ["The relaxed crystal is itself among the listed phases, one built by analogy with a form of Nb₄V₂Si₅."]}, "run_times": {"relaxation_and_ground_state": ["The learned potential PET-OMat, first guess at the structure, which DFT may not use (22 atoms): 11 s on 4 vCPUs (Intel Xeon).", "r²SCAN single point, 2 runs (22 atoms): 15 s (135 k-points, light settings) and 19 s (45 k-points, spin-polarised) on 4 vCPUs (AMD EPYC).", "r²SCAN single point, 28 runs (spin-polarised): from 8 s (22 atoms, 144 k-points, light settings) to 57 s (44 atoms, 96 k-points, light settings) on 16 vCPUs (AMD EPYC), summing to 13 min.", "r²SCAN relaxation, 3 runs (22 atoms, 135 k-points, spin-polarised): from 23 s to 52 s (both of those: 6 steps) on 16 vCPUs (AMD EPYC), summing to 1.7 min.", "r²SCAN single point with band energies (22 atoms, 320 k-points, bands at 136 k-points, spin-polarised): 84 s on 16 vCPUs (AMD EPYC).", "Together these used 4.3 vCPU-hours."]}}